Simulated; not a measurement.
{"formula": "Ca2NpVO6", "space_group": "P2_1/c", "property": "effective masses", "method": {"name": "r²SCAN without spin–orbit coupling or phonons, as the bare bands' conductivity masses, averaged over each edge's carriers at 300 K", "program": "The DFT code and BoltzTraP2 26.3.1", "known_error": "We have no test on magnets or on f bands, whose masses depend strongly on the functional."}, "notes": ["A carrier's mass is the harmonic mean over directions.", "The distance to the next band is the least at one k-point, among the states within 0.1 eV of the edge.", "A density-of-states mass is that of one band with both spins which would hold as many carriers.", "The moments are held in their order, which a real crystal may have lost at 300 K. Another order, even of nearly the same energy, can halve or double a heavy mass.", "Values are capped at 50 mₑ. A heavier mass is only rough, and the interpolation's noise can make it far too light.", "In reality an actinide's 5f bands are much changed by spin–orbit coupling and by correlation, which are left out, so the figures for any edge that is made of them are only a rough guide.", "Coordinates of k are in the reciprocal axes of the conventional cell.", "The remaining notes are on the crystal's structure and ground state.", "A partly filled 5f shell has several states in r²SCAN, and a calculation can end in one that is up to 0.1 eV per atom above the lowest, with another gap and another ranking of the magnetic orders.", "The ground state's moments on neptunium are the spins alone, without the orbital moments that spin–orbit coupling brings. The real moments on neptunium, and their order, may be quite different, or they may vanish.", "r²SCAN puts the filled 5f levels of neptunium too high and the empty ones too low, so the real gap may be much wider than r²SCAN's, as it was by 1.5 to 2 eV in our tests of three dioxides.", "r²SCAN can choose the wrong magnetic order, or give one to a crystal that really has none."], "caution": "Some of these results are doubtful; see the notes after them.", "structure": {"cell": {"a": 5.506, "b": 5.78, "c": 9.624, "beta": 124.58}, "sites": [["Ca", "4e", 0.2619, 0.0562, 0.7472], ["Np", "2a", 0, 0, 0], ["V", "2d", 0.5, 0, 0.5], ["O", "4e", 0.159, 0.0409, 0.2627], ["O", "4e", 0.2594, 0.6879, 0.0514], ["O", "4e", 0.3631, 0.2037, 0.0577]], "relaxed_in": "r²SCAN", "starting_structure": "a calculated one from the Alexandria database"}, "values": {"electron_mass_mₑ": 2.6, "electron_masses_by_direction_mₑ": {"at 7° from c": 1.6, "along b": 3.2, "at 7° from the normal to the bc plane": 4.2}, "electron_density_of_states_mass_mₑ": 1.7, "effective_density_of_conduction_states_at_300_K_per_cm3": 5.4e+19, "conduction_bottom_at": "zone-boundary point k = (0.5, 0, 0)", "distance_to_the_next_conduction_band_of_its_spin_eV": 0.19, "distance_to_the_conduction_bottom_of_the_other_spin_eV": 0.69, "hole_mass_mₑ": 2.9, "hole_masses_by_direction_mₑ": {"along a": 1.4, "along b": 2.9, "normal to the ab plane": "over 50"}, "hole_density_of_states_mass_mₑ": 4.6, "effective_density_of_valence_states_at_300_K_per_cm3": 2.5e+20, "valence_top_at": "zone-boundary point k = (0.5, 0.5, −0.5)", "distance_to_the_next_valence_band_of_its_spin_eV": 0.0, "distance_to_the_valence_top_of_the_other_spin_eV": 2.65}, "ground_state": {"method": "r²SCAN", "program": "dft", "energy_above_hull_meV_per_atom": 79, "magnetic_order": "ferromagnetic"}, "notes_on_the_results": {"notes": ["Holes, whose edge lies at the zone-boundary point k = (0.5, 0.5, −0.5): 1.44 mₑ along a, 2.92 along b and 130 normal to the ab plane, with a harmonic mean of 2.87. Their density-of-states mass, that of one band with both spins which would hold as many carriers as all their valleys do, is 4.59 mₑ. Two bands of one spin meet at the edge, to within 5 meV. The other spin's edge lies about 2.65 eV lower.", "The gap of these bands, 0.24 eV, is well under HSE06's, 1.93, so their edges may be other states than the real ones, or have other shapes.", "The real crystal may be a metal, without these band edges."]}, "run_times": {"this_property": ["r²SCAN single point with band energies, 6 runs (20 atoms, 192 k-points, spin-polarised): from 84 s (bands at 1 k-point) to 3.1 min (bands at 262 k-points) on 16 vCPUs, summing to 14 min.", "BoltzTraP2, band interpolation and Boltzmann transport (20 atoms, 10 bands, 588 irreducible k-points): 8 s on 4 vCPUs (Intel Xeon).", "Together these used 3.8 vCPU-hours."]}}